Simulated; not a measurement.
{"formula": "Cs2CuCl2F4", "space_group": "I4/mmm", "property": "magnetic ground state among collinear orders", "method": {"name": "r²SCAN", "program": "dft", "known_error": "On insulators without a U in our tests, it told rightly whether a magnet has a net moment or is an antiferromagnet in 124 of 135, missed measured ordered moments by 0.4 μB on average, and gave an order to 9 of 22 that really have none. Its competing phases and elements may have used any of our builds. Put on one zero, their energies agreed within 0.13 meV per atom in nine of ten, but about one magnetic run in fifty ended in another state."}, "notes": ["The moments are spins alone, and a site's is that within a sphere whose radius is about 0.4 of its atom's shortest bond."], "caution": "Some of these results are doubtful; see the notes after them.", "values": {"magnetic_order": "antiferromagnetic", "kind_of_order_is_decided_in_this_method": true, "net_moment_μB_per_formula_unit": 0.0, "site_moments_μB": {"Cu": [0.74, -0.74], "F": [0.08, -0.08]}, "list_of_orders": [{"order": "the ground state's order (spins opposed in half of the Cu–Cu pairs at 6.25 Å and half at 7.02 Å)", "energy_meV_per_magnetic_atom": -2.4}, {"order": "spins opposed in all of the Cu–Cu pairs at 6.25 Å and none at 7.02 Å", "energy_meV_per_magnetic_atom": -0.1}, {"order": "spins opposed in half of the Cu–Cu pairs at 6.25 Å and all at 7.02 Å", "energy_meV_per_magnetic_atom": 0.0}, {"order": "parallel spins", "energy_meV_per_magnetic_atom": 0}]}, "structure": {"cell": {"a": 7.019, "c": 7.59}, "sites": [["Cs", "4d", 0, 0.5, 0.25], ["Cu", "2a", 0, 0, 0], ["Cl", "4e", 0, 0, 0.3637], ["F", "8h", 0.1876, 0.1876, 0]], "relaxed_in": "r²SCAN", "starting_structure": "a calculated one from the Alexandria database"}, "ground_state": {"method": "r²SCAN", "program": "dft", "energy_above_hull_meV_per_atom": 58}, "notes_on_the_results": {"notes": ["By their coarse meshes of k-points, the list's energies can be several meV off.", "Spins are opposed in half of the Cu–Cu pairs at 6.25 Å and in half at 7.02 Å. The spins form alternating (101) layers, 5.2 Å apart. With its spins parallel, the net moment is 1.00 μB per formula unit, which counts the spin outside the spheres too.", "This is the lowest state found from five collinear starts. The list's distances and energies, per Cu, are from rougher runs with fewer k-points, on the structure relaxed from parallel spins. With the full k-points, and relaxed only where that promised a gain, this state lies 2.2 meV per Cu below parallel spins. Relaxing this order promised next to no gain, so its structure is the one to which the parallel start relaxed. The list leaves out the state without moments, which lies at +571.", "Without a U, the gap in r²SCAN of a compound with moments on an open d shell can be several times too narrow."]}}